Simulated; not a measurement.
{"formula": "Y8CAs3Te4", "space_group": "R-3m", "property": "relaxed structure and formation energy", "method": {"name": "r²SCAN+rVV10", "program": "dft"}, "notes": ["A learned potential took the relaxation's first steps, and DFT finished it. No distortion of lower symmetry was looked for, except any that an order of spins or orbitals brings, so the crystal may be unstable against one.", "The values with spin–orbit coupling rest on a further run, with no atom moved. All the others leave it out.", "The hull is built from a list of measured and predicted phases of these elements, in the same method. Most of those were relaxed by a learned potential and then loosely by DFT, which in a few left the potential's cell as it was.", "In our tests the cohesive energies of 22 transition metals missed by 0.4 eV per atom on average, and a compound carries its elements' errors in proportion.", "The states at the Fermi level are averaged over about 0.1 eV.", "A label such as Y1 counts that element's sites, in the structure's order.", "Our list of phases has no other structure of this formula, so none was compared."], "values": {"formation_energy_eV_per_atom": -1.597, "energy_above_hull_meV_per_atom": 22, "cohesive_energy_eV_per_atom": 5.45, "band_gap_eV": 0.0, "states_at_fermi_level_per_eV_per_atom": 0.36, "unenhanced_sommerfeld_coefficient_mJ_per_K2_per_mol_of_atoms": 0.86, "density_g_per_cm3": 5.92, "volume_Å3_per_atom": 25.58, "magnetic_order": "none", "formation_energy_with_spin_orbit_eV_per_atom": -1.593, "band_gap_with_spin_orbit_eV": 0.0, "states_at_fermi_level_with_spin_orbit_per_eV_per_atom": 0.37, "dimensions_of_bonding": 3, "is_polar": false, "nearest_neighbours_Å": {"Y–C": 2.62, "Y–As": 2.82, "Y–Te": 3.08}, "neighbours": {"Y1": "3 As at 2.82 Å and 3 Te at 3.08 Å [YAs₃Te₃ octahedron, angles 84 to 93°]", "Y2": "1 C at 2.62 Å, 2 As at 2.86 Å, 3 Te (2 at 3.08 and 1 at 3.28 Å) and 2 Y at 3.62 Å [YCAs₂Te₃ octahedron, angles 80 to 97°]", "C": "6 Y at 2.62 Å", "As": "6 Y (2 at 2.82 and 4 at 2.86 Å)", "Te1": "6 Y at 3.28 Å", "Te2": "6 Y at 3.08 Å"}, "lowest_mixture_of_other_formulas": [{"formula": "Y2AsTe", "space_group": "P6_3/mmc", "share_of_atoms": 0.75, "formation_energy_eV_per_atom": -1.787, "structure_is_by_analogy": true}, {"formula": "Y2CTe", "space_group": "P6_3/mmc", "share_of_atoms": 0.25, "formation_energy_eV_per_atom": -1.118, "structure_is_from": "OQMD"}], "energy_above_that_mixture_meV_per_atom": 22}, "structure": {"cell": {"a": 8.216, "c": 21.005}, "sites": [["Y", "6c", 0, 0, 0.2603], ["Y", "18h", 0.1539, 0.8461, 0.0685], ["C", "3a", 0, 0, 0], ["As", "9e", 0.5, 0, 0], ["Te", "3b", 0, 0, 0.5], ["Te", "9d", 0.5, 0, 0.5]], "relaxed_in": "r²SCAN+rVV10", "before_relaxation": {"source": "a calculated one from the Alexandria database", "space_group": "R-3m", "cell": {"a": 8.272, "c": 21.114}, "sites": [["Y", "6c", 0, 0, 0.2605], ["Y", "18h", 0.1532, 0.8468, 0.0683], ["C", "3a", 0, 0, 0], ["As", "9e", 0.5, 0, 0], ["Te", "3b", 0, 0, 0.5], ["Te", "9d", 0.5, 0, 0.5]]}}, "notes_on_the_results": {"notes": ["Through its 3 As and 3 Te, Y1 shares edges with 12 Y, and corners with 6 Y (Y–As/Te–Y 180°). Through its 1 C, 2 As and 3 Te, Y2 shares edges with 12 Y, and corners with 6 Y (Y–C/As/Te–Y 180°).", "The formation energy is relative to hcp Y (ferromagnetic in r²SCAN+rVV10, unlike the real metal; the moments lower that metal by about 40 meV per Y atom), graphite, grey As and trigonal Te.", "No lower state came from starting with parallel spins."], "on_the_method": {"known_error": "On compounds with a large volume per atom in our tests, it missed measured formation enthalpies by 0.06 eV per atom and volumes by 1.7% on average. Its competing phases and elements may have used any of our builds. Put on one zero, their energies agreed within 0.13 meV per atom in nine of ten, but about one magnetic run in fifty ended in another state."}}, "run_times": {"relaxation_and_ground_state": ["The learned potential PET-MAD, first guess at the structure, which DFT may not use (16 atoms): 17 s on 4 vCPUs (AMD EPYC).", "r²SCAN+rVV10 single point, 2 runs (16 atoms): 17 s (108 k-points, light settings) and 26 s (3×3×3 k-mesh, spin-polarised) on 4 vCPUs (Intel Xeon).", "r²SCAN+rVV10 single point, 3 runs (16 atoms): from 6 s (108 k-points, spin-polarised, light settings) to 13 s (8×8×8 k-mesh) on 16 vCPUs (AMD EPYC), summing to 26 s.", "r²SCAN+rVV10 relaxation (16 atoms, 98 k-points, 5 steps): 8 s on 16 vCPUs (AMD EPYC).", "r²SCAN+rVV10 single point with band energies (16 atoms, 5×5×5 k-mesh, bands at 65 k-points): 13 s on 16 vCPUs (AMD EPYC).", "r²SCAN+rVV10 single point with density of states (16 atoms, 4×4×4 k-mesh, 8×8×8 k-mesh for the density of states): 11 s on 16 vCPUs (AMD EPYC).", "r²SCAN+rVV10+SOC single point with density of states (16 atoms, 4×4×4 k-mesh, 8×8×8 k-mesh for the density of states): 36 s on 16 vCPUs (AMD EPYC).", "Together these used 29 vCPU-minutes."]}}